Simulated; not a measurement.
{"formula": "As2Se3", "space_group": "P2_1/c", "property": "a dopant's or impurity's charge states, levels and formation energy", "of": {"defect": "Na on As's site", "site": ["As", "4e", 0.3747, 0.1973, 0.7645]}, "series": ["Guests on As's site in As2Se3 (P2_1/c)", "Na on As's site in different crystals"], "results": {"r²SCAN+rVV10": {"method": {"name": "r²SCAN+rVV10 supercell at one k-point, searched from several starting structures in PBEsol, corrected for its size, and set against HSE06's band edges, with the energies of the states that are stable or nearly so from a larger supercell of 120 atoms at four k-points", "program": "VASP 6.6.1 for the supercells and the alignment of the band edges, and our DFT code for the host's permittivities, gap in HSE06 and competing phases, with our own scripts for the search, the relaxations and the size correction", "known_error": "As it's run here, against 16 measured levels of s and p elements on a site (12 in Si or Ge), this method was 0.09 eV off on average, or 7% of the gap (34% at worst), where guessing mid-gap is 31% off. That passed our mark. It gave no value for 2 more. The tests of the method as it's run here weren't blind: the calculation, and our rules for which values count, were refined after results on those cases had been seen, though nothing was fitted to them. Formation energies were checked only for 8 interstitial 3d metals in Si, and were 0.43 eV (16%) from measured ones on average, and mostly too low.", "formation_energies": "They are VASP's, all raised by 0.03 eV, which is our DFT code's difference from it on single points at a charge of 0, each with its own elements. That is because VASP's PAW files here are lighter."}, "values": {"host_band_gap_in_HSE06_eV": 2.0, "stable_charges": [2, 1, 0, -2], "transition_levels": [{"charges": "+2/+1", "above_valence_band_eV": 0.45, "below_conduction_band_eV": 1.55}, {"charges": "+1/0", "above_valence_band_eV": 0.45, "below_conduction_band_eV": 1.55}, {"charges": "0/-2", "above_valence_band_eV": 1.2, "below_conduction_band_eV": 0.8}], "formation_energy_with_fermi_level_at_valence_band_top_eV": {"+2": 0.14, "+1": 0.59, "0": 1.04, "-1": 2.43, "-2": 3.44}, "formation_energy_with_fermi_level_in_mid_gap_eV": 1.04, "growth_for_these_energies": {"favours_the_defect": "most", "chemical_potentials_from_elements_at_0_K_eV": {"Na": -2.22, "As": -0.34}, "in_equilibrium_with": ["elemental Se", "solid NaAsSe₂ from the Materials Project"]}, "unpaired_electrons": {"+2": 0, "+1": 1, "0": 0, "-2": 0}}, "bader_charges": {"method": "Bader's partition of r²SCAN+rVV10's density in our DFT code, on VASP's structures and spins, in units of e. They are usually much smaller than formal charges.", "by_the_cell's_charge": {"+2": {"guest": 0.86, "atom_that_it_replaces": 0.55, "nearest_neighbours": [{"element": "As", "count": 1, "mean_charge": 0.49, "in_the_perfect_crystal": 0.53}, {"element": "Se", "count": 7, "mean_charge": -0.37, "in_the_perfect_crystal": -0.36}]}, "+1": {"guest": 0.86, "atom_that_it_replaces": 0.55, "nearest_neighbours": [{"element": "As", "count": 1, "mean_charge": 0.46, "in_the_perfect_crystal": 0.53}, {"element": "Se", "count": 7, "mean_charge": -0.37, "in_the_perfect_crystal": -0.36}]}, "0": {"guest": 0.86, "atom_that_it_replaces": 0.55, "nearest_neighbours": [{"element": "As", "count": 1, "mean_charge": 0.46, "in_the_perfect_crystal": 0.53}, {"element": "Se", "count": 8, "mean_charge": -0.4, "in_the_perfect_crystal": -0.36}]}, "−2": {"guest": 0.85, "atom_that_it_replaces": 0.55, "nearest_neighbours": [{"element": "As", "count": 1, "mean_charge": 0.44, "in_the_perfect_crystal": 0.53}, {"element": "Se", "count": 5, "mean_charge": -0.54, "in_the_perfect_crystal": -0.35}]}}}, "second_code": {"method": "Our DFT code repeated the stable states in r²SCAN+rVV10 as single points on VASP's structures and spins, with its own PAW files and its own energies of the elements. It then searched each for a lower electronic state, with the spin free and the atoms held. The structures, the band edges, any change in a larger supercell and any hydrogen-like estimate are taken from the first calculation, so those aren't checked.", "levels_above_valence_band": {"(+2/+1)": {"VASP_eV": 0.45, "dft_eV": 0.45, "difference_as_percent_of_the_gap": 0.3}, "(+1/0)": {"VASP_eV": 0.45, "dft_eV": 0.46, "difference_as_percent_of_the_gap": 0.5}, "(0/−2)": {"VASP_eV": 1.2, "dft_eV": 1.21, "difference_as_percent_of_the_gap": 0.7}}, "formation_energy_from_the_elements_in_mid_gap": {"VASP_eV": -0.87, "dft_eV": -0.84, "difference_as_percent": 3.8}, "search_by_charge": {"+2": "It found no state more than 0.05 eV lower.", "+1": "It found no state more than 0.05 eV lower.", "0": "It found no state more than 0.05 eV lower.", "−2": "It found no state more than 0.05 eV lower."}}, "g0w0": {"method": "Our DFT code ran G₀W₀ from r²SCAN, without spin–orbit coupling, on the host's own cell, with a k-mesh of 4×2×2, and on the defect's closed shells, with the supercell's 60 sites and one k-point. A closed shell's quasiparticle gives the level with the atoms held, and our own code corrects that for the cell's size, taking its charge as a point. VASP's energy of the relaxation that follows is added where an electron leaves, and subtracted where one arrives. A level that takes several electrons at once is the mean of its steps. These levels weren't converged in the cell's size or checked against measurements, and a d or f level can depend strongly on the functional from which G₀W₀ starts.", "host's_gap_eV": 2.13, "levels": {"(+2/+1)": {"r²SCAN+rVV10's_level_as_percent_of_HSE06's_gap": 22, "no_value_in_G₀W₀": "Some of the charge went to a band."}, "(+1/0)": {"r²SCAN+rVV10's_level_as_percent_of_HSE06's_gap": 23, "G₀W₀'s_level_above_its_valence_band_eV": 0.5, "as_percent_of_its_gap": 23, "steps": [{"from_charge": 0, "to_charge": 1, "G₀W₀'s_level_with_the_atoms_held_eV": 0.22, "r²SCAN+rVV10's_relaxation_energy_eV": 0.25, "change_in_a_larger_supercell_eV": 0.02}]}}}}, "HSE06": {"method": {"name": "HSE06 supercell at one k-point, with the atoms relaxed from where r²SCAN+rVV10 left them after a search in PBEsol, and corrected for its size, with r²SCAN+rVV10's changes of energy in a larger supercell of 120 atoms at four k-points", "program": "Our DFT code, after the semilocal runs in VASP 6.6.1, with our own scripts for the search, the relaxations and the size correction", "known_error": "As it's run here, against 18 measured levels of s and p elements on a site (13 in Si or Ge), this method was 0.08 eV off on average, or 9% of the gap (36% at worst), and mostly too high, where guessing mid-gap is 32% off. That passed our mark. The tests of the method as it's run here weren't blind: the calculation, and our rules for which values count, were refined after results on those cases had been seen, though nothing was fitted to them."}, "values": {"host_band_gap_eV": 2.04, "stable_charges": [2, 0, -2], "further_charges_may_be_stable": true, "transition_levels": [{"charges": "+2/0", "above_valence_band_eV": 0.53, "below_conduction_band_eV": 1.51}, {"charges": "0/-2", "above_valence_band_eV": 1.37, "below_conduction_band_eV": 0.67}]}}, "DD-RSH-CAM": {"method": {"name": "DD-RSH-CAM supercell at one k-point, with the atoms relaxed from where r²SCAN+rVV10 left them after a search in PBEsol, and corrected for its size, with r²SCAN+rVV10's changes of energy in a larger supercell of 120 atoms at four k-points", "program": "Our DFT code, after the semilocal runs in VASP 6.6.1, with our own scripts for the search, the relaxations and the size correction", "known_error": "As it's run here, against 16 measured levels of s and p elements on a site (13 in Si or Ge), this method was 0.10 eV off on average, or 10% of the gap (42% at worst), and mostly too high, where guessing mid-gap is 31% off. That passed our mark. It gave no value for 2 more. The tests of the method as it's run here weren't blind: the calculation, and our rules for which values count, were refined after results on those cases had been seen, though nothing was fitted to them."}, "values": {"host_band_gap_eV": 2.16, "stable_charges": [2, 0, -2], "further_charges_may_be_stable": true, "transition_levels": [{"charges": "+2/0", "above_valence_band_eV": 0.59, "below_conduction_band_eV": 1.56}, {"charges": "0/-2", "above_valence_band_eV": 1.43, "below_conduction_band_eV": 0.73}]}}}, "formation_energy_from_the_elements_in_mid_gap": {"about": "The guest comes from its element at 0 K, and any atom that it replaces returns to its own, so no compound limits their chemical potentials. The Fermi level is in the middle of HSE06's gap, and each method has its own lowest charge there. The elements have r²SCAN's structures and magnetic orders in each method, but for weak moments and moves worth under 0.05 eV, and any change that r²SCAN found in a larger supercell is added in each. Unless it's noted otherwise, the r²SCAN and rev-vdW-DF2 values are VASP's, shifted by our DFT code's difference from it on single points in r²SCAN. The HSE06 value comes from the same code and supercells as its levels, with no dispersion forces. The rev-vdW-DF2 value comes from single points in VASP on r²SCAN's structures and spins, at each charge within 0.5 eV of the lowest in r²SCAN. HSE06's and rev-vdW-DF2's formation energies haven't been checked against measurements.", "r²SCAN+rVV10": {"program": "VASP, shifted towards our DFT code", "charge": 0, "energy_eV": -0.84}, "HSE06": {"program": "our DFT code", "charge": 0, "energy_eV": -0.82, "by_charge_with_fermi_level_at_valence_band_top_eV": {"+2": -1.88, "0": -0.82, "−2": 1.92}}, "rev-vdW-DF2": {"program": "VASP, shifted towards our DFT code", "charge": 0, "energy_eV": -0.61}, "agreement": {"on_the_sign": "they agree", "spread_eV": 0.23, "spread_as_percent_of_the_mean_size": 30}}, "explaining_quantities": {"about": "These are for the first supercell, and the charges that came out stable, except those whose energy is only an estimate. Each functional relaxes from the last one's structure, and stops once it's predicted to gain under 8 meV more (16 in r²SCAN, after its first step), so distances may be a few hundredths of an Å off its own minimum, or still the last one's. One k-point can split bonds that should be equal, by as much as 6% for a soft centre in a narrow gap, and so a splitting of that size doesn't show a real distortion. A guest's move off its site may be false too. Orbitals are Kohn–Sham ones at the supercell's one k-point, which misses the band edges, and count from that functional's own valence-band top with no correction for the cell's charge, so they aren't transition levels. The nearest atoms needn't all be bonded.", "host_band_edges_on_r²SCAN+rVV10's_structure_with_the_mean_potentials_aligned": {"r²SCAN+rVV10": {"valence_band_top_eV": 0.0, "conduction_band_bottom_eV": 1.48}, "HSE06": {"valence_band_top_eV": -0.25, "conduction_band_bottom_eV": 1.75}}, "host_static_permittivity_in_r²SCAN_principal_values": [7.4, 14.9], "r²SCAN+rVV10": {"moments_and_shares": "within VASP's atomic spheres", "nearest_atoms_of_the_replaced_atom_Å": {"Se": [2.41, 2.42, 2.44]}, "by_charge": {"+2": {"nearest_atoms_Å": {"Se": [2.86, 2.89, 2.9, 3.18, 3.2, 3.24, 3.45], "As": [3.44]}, "guest_off_its_site_Å": 1.49, "largest_move_of_a_host_atom_Å": 1.16, "the_cell's_moment_μB": 0, "highest_filled_orbital": {"eV": -0.13, "percent_on_the_guest": 0}, "lowest_empty_orbital": {"eV": 1.35, "percent_on_the_guest": 0}}, "+1": {"nearest_atoms_Å": {"Se": [2.92, 2.96, 2.98, 3.11, 3.13, 3.25, 3.47, 3.6], "As": [3.2]}, "guest_off_its_site_Å": 1.32, "largest_move_of_a_host_atom_Å": 0.86, "the_cell's_moment_μB": 1, "moment_on_the_guest_μB": 0.0, "highest_filled_orbital": {"eV": -0.07, "percent_on_the_guest": 0}, "lowest_empty_orbital": {"eV": 0.61, "percent_on_the_guest": 0}}, "0": {"nearest_atoms_Å": {"Se": [2.99, 3.0, 3.01, 3.02, 3.11, 3.14, 3.18, 3.6], "As": [3.15]}, "guest_off_its_site_Å": 1.21, "largest_move_of_a_host_atom_Å": 0.85, "the_cell's_moment_μB": 0, "highest_filled_orbital": {"eV": 0.18, "percent_on_the_guest": 0}, "lowest_empty_orbital": {"eV": 1.56, "percent_on_the_guest": 0}}, "-2": {"nearest_atoms_Å": {"Se": [2.84, 2.9, 2.9, 2.95, 3.26, 3.48, 3.5], "As": [3.25]}, "guest_off_its_site_Å": 0.54, "largest_move_of_a_host_atom_Å": 0.4, "the_cell's_moment_μB": 0, "highest_filled_orbital": {"eV": 0.4, "percent_on_the_guest": 0}, "lowest_empty_orbital": {"eV": 1.6, "percent_on_the_guest": 0}}}}, "HSE06": {"moments_and_shares": "Hirshfeld's and Voronoi's, in our DFT code", "nearest_atoms_of_the_replaced_atom_Å": {"Se": [2.4, 2.41, 2.43]}, "by_charge": {"+2": {"nearest_atoms_Å": {"Se": [2.86, 2.92, 2.94, 3.19, 3.21, 3.26, 3.47], "As": [3.47]}, "guest_off_its_site_Å": 1.51, "largest_move_of_a_host_atom_Å": 1.09, "the_cell's_moment_μB": 0, "highest_filled_orbital": {"eV": -0.13, "percent_on_the_guest": 0}, "lowest_empty_orbital": {"eV": 1.94, "percent_on_the_guest": 1}}, "0": {"nearest_atoms_Å": {"Se": [2.98, 3.01, 3.03, 3.04, 3.12, 3.16, 3.21, 3.62], "As": [3.18]}, "guest_off_its_site_Å": 1.22, "largest_move_of_a_host_atom_Å": 0.84, "the_cell's_moment_μB": 0, "highest_filled_orbital": {"eV": 0.21, "percent_on_the_guest": 2}, "lowest_empty_orbital": {"eV": 2.13, "percent_on_the_guest": 0}}, "-2": {"nearest_atoms_Å": {"Se": [2.85, 2.89, 2.94, 2.94, 3.32, 3.52], "As": [3.31]}, "guest_off_its_site_Å": 0.49, "largest_move_of_a_host_atom_Å": 0.43, "the_cell's_moment_μB": 0, "highest_filled_orbital": {"eV": 0.45, "percent_on_the_guest": 2}, "lowest_empty_orbital": {"eV": 2.18, "percent_on_the_guest": 0}}}}, "DD-RSH-CAM": {"moments_and_shares": "Hirshfeld's and Voronoi's, in our DFT code", "nearest_atoms_of_the_replaced_atom_Å": {"Se": [2.4, 2.41, 2.43]}, "by_charge": {"+2": {"nearest_atoms_Å": {"Se": [2.86, 2.92, 2.93, 3.19, 3.2, 3.27, 3.48], "As": [3.48]}, "guest_off_its_site_Å": 1.51, "largest_move_of_a_host_atom_Å": 1.1, "the_cell's_moment_μB": 0, "highest_filled_orbital": {"eV": -0.13, "percent_on_the_guest": 0}, "lowest_empty_orbital": {"eV": 2.07, "percent_on_the_guest": 1}}, "0": {"nearest_atoms_Å": {"Se": [2.98, 3.0, 3.03, 3.04, 3.12, 3.16, 3.2, 3.62], "As": [3.18]}, "guest_off_its_site_Å": 1.22, "largest_move_of_a_host_atom_Å": 0.84, "the_cell's_moment_μB": 0, "highest_filled_orbital": {"eV": 0.2, "percent_on_the_guest": 2}, "lowest_empty_orbital": {"eV": 2.26, "percent_on_the_guest": 0}}, "-2": {"nearest_atoms_Å": {"Se": [2.84, 2.88, 2.94, 2.94, 3.32, 3.52], "As": [3.31]}, "guest_off_its_site_Å": 0.49, "largest_move_of_a_host_atom_Å": 0.44, "the_cell's_moment_μB": 0, "highest_filled_orbital": {"eV": 0.44, "percent_on_the_guest": 2}, "lowest_empty_orbital": {"eV": 2.31, "percent_on_the_guest": 0}}}}}, "structure": {"host": {"relaxed_in": "r²SCAN+rVV10", "relaxed_by": "our DFT code", "cell": {"a": 4.322, "b": 9.996, "c": 12.807, "beta": 109.2}, "sites": [["As", "4e", 0.108, 0.1757, 0.4892], ["As", "4e", 0.3747, 0.1973, 0.7645], ["Se", "4e", 0.1281, 0.6193, 0.5974], ["Se", "4e", 0.3178, 0.0911, 0.3468], ["Se", "4e", 0.4401, 0.702, 0.3782]], "starting_structure": "a measured one from the Crystallography Open Database"}, "defect_in_r²SCAN+rVV10": {"supercell_vectors_Å": [[0.0, 9.996, 0.0], [0.104, 0.0, 12.094], [12.967, 0.0, 0.006]], "the_16_nearest_atoms_from_the_guest_by_charge_Å": {"+2": [["Se", -1.9, -1.75, -1.21], ["Se", 1.97, 1.49, 1.51], ["Se", -2.01, 0.46, 2.04], ["Se", 2.54, -1.59, -1.08], ["Se", 0.49, -2.72, 1.61], ["Se", -2.01, 2.14, -1.37], ["As", 0.96, 1.12, -3.1], ["Se", 0.37, 3.18, 1.28], ["As", -3.54, 1.24, 0.32], ["As", -0.27, -2.61, -2.85], ["As", -1.27, 2.54, 3.0], ["As", 1.97, -3.71, -0.07], ["Se", 2.75, 2.51, -2.07], ["As", -2.44, -3.82, -0.08], ["As", -3.43, 0.97, -3.02], ["Se", 0.13, 1.32, 4.58]], "+1": [["Se", -1.87, -1.97, -1.05], ["Se", 1.94, 1.01, 2.01], ["Se", -2.07, 0.19, 2.14], ["Se", -2.09, 1.93, -1.26], ["Se", 0.44, 2.74, 1.45], ["As", 0.94, 0.85, -2.94], ["Se", 2.51, -1.85, -0.92], ["Se", 0.48, -2.97, 1.74], ["Se", 2.47, 2.06, -1.61], ["As", -3.6, 1.01, 0.45], ["As", -0.27, -2.84, -2.7], ["As", -1.31, 2.25, 3.15], ["As", 1.95, -3.98, 0.07], ["As", -3.54, 0.76, -2.89], ["As", -2.44, -4.05, 0.06], ["Se", 0.13, 2.85, -3.97]], "0": [["Se", -1.95, -2.04, -1.0], ["Se", 2.16, 1.59, -1.35], ["Se", 1.84, 0.95, 2.18], ["Se", -2.14, 0.11, 2.12], ["Se", 0.36, 2.67, 1.56], ["Se", -2.17, 1.88, -1.28], ["As", 0.82, 0.63, -2.98], ["Se", 2.34, -1.99, -0.84], ["Se", 0.37, -3.12, 1.77], ["As", -3.67, 0.97, 0.43], ["As", -0.38, -2.94, -2.66], ["As", -1.42, 2.15, 3.21], ["As", 1.82, -4.17, 0.09], ["As", -3.69, 0.73, -2.87], ["Se", 0.08, 2.7, -3.96], ["As", -2.55, -4.11, 0.09]], "-2": [["Se", 2.19, -0.54, 1.73], ["Se", 1.93, 1.33, -1.7], ["Se", -2.28, -0.26, 1.78], ["Se", 0.07, 2.61, 1.37], ["As", 0.58, 0.18, -3.2], ["Se", -2.46, 1.45, -1.58], ["Se", 2.07, -2.54, -1.16], ["Se", -2.17, -2.46, -1.22], ["As", -1.57, 1.83, 2.86], ["Se", 0.1, -3.58, 1.54], ["As", -3.9, 0.49, 0.16], ["As", 2.48, 1.49, 2.76], ["As", -0.66, -3.36, -2.93], ["Se", -0.31, 0.43, 4.49], ["As", 4.56, 0.37, 0.18], ["Se", -0.23, 2.19, -4.27]]}}}, "notes": {"on all the methods": ["Charges from +2 to −2 were calculated, in a supercell of 60 atoms whose images lie 10.0 Å apart. There, at one mean-value k-point, away from Γ, VASP relaxed 100 defect structures with PBEsol, and then, with r²SCAN+rVV10, the best at each charge that the defect held. A relaxation stops, often at its first step in the second functional, once it is predicted to gain under 4 meV more in the first or 8 meV in the second (16 after its first step), and that gain is counted. One that runs out of steps may have up to 50 meV left. The size correction (after Kumagai and Oba) uses a static permittivity of 7.4 to 14.9 by axis. Of the structures in PBEsol, 52 began from random distortions on the reported site, at charges of +2, +1, 0, −1 and −2, and one of these came to no usable end. Where PBEsol left other forms near the best there, the lowest few were relaxed in r²SCAN+rVV10 too. Last, eight in PBEsol began from the best structure of a nearby charge. That stage found no clearly lower state that is counted. Since the first supercell's size can decide between close structures, five more of them, at charges of +2, +1 and 0, were relaxed in r²SCAN+rVV10 in a larger one too. No clearly lower state came of that. Each of two sites of As had its own search through the charges. The numbers here are for the site As2, on which the defect costs least in r²SCAN+rVV10, to within 0.05 eV, at a charge of 0.", "The levels on the other site are only for information, and are from r²SCAN+rVV10's energies in the first supercell, counted from HSE06's valence-band top. On As1 it costs 0.20 eV more in mid-gap, and has (+2/0) at 0.43 eV; (0/−2) at 1.09 eV, though not all of that is settled.", "This Na has no valence electron left to give once the defect's charge is −2, so at 0 and +2 the further holes are on the host's atoms.", "Only the nearest neighbours are listed, so longer bonds may be left out.", "An element's sites are numbered in the order in which the structure lists them.", "Every value leaves out spin–orbit coupling, which in r²SCAN+rVV10 hardly changes the host's gap.", "The host was relaxed with its symmetry kept. On a coarser k-mesh that both codes took, VASP's gap with the supercell's PAW files differs from our DFT code's in HSE06 by −0.006 eV (−0.3%), and in DD-RSH-CAM by +0.011 eV (+0.5%).", "DD-RSH-CAM's share of exact exchange comes from the electronic permittivity in r²SCAN, and wasn't made self-consistent. Fitted to the screening in the random-phase approximation on r²SCAN's bands, its inverse range is 1.20 Å⁻¹.", "The search can still miss a lower structure. In 91 settled defects of a random sample, twelve further random starting structures at each charge that they held lowered the least energy at some Fermi level by over 0.1 eV in 11, in r²SCAN's first supercell. The median of those falls was 0.4 eV (17% of the gap), and the largest 1.9 eV. Counting unstable charges too, 27 of 424 states fell by over 0.1 eV. This record's values include no such further random structures.", "To scale any error here, 0.1 eV is 5% of this crystal's gap in HSE06. The tests and other runs of ours that the methods' notes cite mostly used earlier builds of the programs."], "on r²SCAN+rVV10": ["Aligned by the mean electrostatic potential, HSE06's valence-band top lies 0.25 eV below r²SCAN+rVV10's, and its conduction-band bottom 0.26 eV above r²SCAN+rVV10's, whose gap is 1.48 eV with the supercell's settings. Unless it is said below, a deep level stays put while those edges move, so its depth changes by that edge's shift.", "With r²SCAN+rVV10, VASP also relaxed the states that are stable or nearly so in a larger supercell, of 120 atoms whose images lie 15.7 Å apart, and corrected them likewise. That changed their energies by +0.03 eV at +2, +0.02 eV at +1, +0.04 eV at 0, −0.04 eV at −1, −0.01 eV at −1 with the hole trapped and −0.09 eV at −2. In that cell they and the perfect crystal were last relaxed with four k-points in place of one, which by itself changed their energies by up to 0.05 eV, except that a state with a trapped or a widely spread carrier kept one, and takes that change from a state without it. The results include those changes, while the structures and the relaxation that follows a capture are the first cell's. Any other charge takes the change of the nearest one that was repeated without a trapped carrier. Counting from the valence-band top, the first cell alone gave (+2/0) at 0.44 eV; (0/−2) at 1.26 eV.", "The level (0/−2) takes more than one electron at once (negative U), and there the charge −1 lies 0.19 eV higher.", "At a charge of −2, it has 5 Se at 2.84 to 3.26 Å and 1 As at 3.25 Å, where As had 3 Se at 2.41 to 2.44 Å and 1 As at 3.34 Å, and lies 0.5 Å off the site. At a charge of 0, it has 8 Se at 2.99 to 3.60 Å and 1 As at 3.15 Å, where As had 3 Se at 2.41 to 2.44 Å and 1 As at 3.34 Å, and lies 1.2 Å off the site, and one Se atom has moved 0.8 Å off its site, and two Se have formed a bond of 2.35 Å. At a charge of +1, with one unpaired electron and 74% of the atoms' spin on two Se, it has 7 Se at 2.92 to 3.47 Å and 1 As at 3.20 Å, where As had 3 Se at 2.41 to 2.44 Å and 1 As at 3.34 Å (of which 1 Se is now 3.60 Å away), and lies 1.3 Å off the site, and one Se atom has moved 0.9 Å off its site, and two Se have formed a bond of 2.35 Å. At a charge of +2, it has 7 Se at 2.86 to 3.45 Å and 1 As at 3.44 Å, where As had 3 Se at 2.41 to 2.44 Å and 1 As at 3.34 Å (of which 1 Se is now 4.26 Å away), and lies 1.5 Å off the site, and 2 Se atoms have moved 0.9 to 1.2 Å off their sites, and two Se have formed a bond of 2.34 Å.", "The atoms then move, by 5.2 amu^½ Å in mass-weighted distance, and give 0.18 eV to phonons, so the emission peaks at 0.83 eV. Of that relaxation, 0.03 eV is the correction for the cell's size, mostly for the ions' polarisation beyond it. The motion and its forces are only those within the cell. The two states' parabolas cross 0.93 eV up, which is the classical barrier to capture without light. Any error in HSE06's gap passes into these energies. That isn't among the levels above, since the state at a charge of −1 misses being stable by 0.19 eV where it comes nearest. In that state, with one unpaired electron and 68% of the atoms' spin on two Se, it has 6 Se at 2.82 to 3.33 Å and 1 As at 3.25 Å, where As had 3 Se at 2.41 to 2.44 Å and 1 As at 3.34 Å, and lies 0.8 Å off the site. With the atoms held, the captured hole's level lies near its band as the supercell's own run has that, which needn't be at the edge from which these energies count. So it may be mixed with that band's states, which would weaken the forces, and the phonons' energy, the Huang–Rhys factor and any emission's width aren't settled. In our tests of an earlier version of this method in GaN, emission peaks were 0.15 to 0.9 eV too low, or 4 to 26% of its gap.", "With the Fermi level less than 0.28 eV below the conduction-band bottom its energy is below zero, so it would form until it had pushed the Fermi level back.", "The supercell's shape and volume were held, and the strain around this Na reaches its images, so the formation energies may be too high or too low.", "The charge +1 is stable by only 0.01 eV, which is within this method's error, so it may not be stable at all.", "The chemical potentials rest on energies at 0 K in r²SCAN+rVV10, by our DFT code, of the elements, the host and any competing phases, each relaxed within its symmetry and searched for lower magnetic states in small cells. Those phases were picked from lists of known and predicted crystals by earlier calculations and learned potentials' estimates, so one may have been missed. Unmeasured cells that seem to be only the host with a little of the guest weren't counted."], "on HSE06": ["Our DFT code then relaxed the perfect cell and six of the defect's structures in HSE06, on the same lattice but without dispersion forces. The perfect cell's atoms moved by up to 0.03 Å, which gained 0.11 eV, and the defect's structures were given the same moves beforehand. The valence-band top and the gap of 2.04 eV are HSE06's by our DFT code for the crystal's own cell, whose atoms were relaxed likewise, but on a k-mesh and with its symmetry kept. That widened the gap by 0.04 eV.", "At each structure's end our DFT code searched for a lower electronic state, with the net spin free. The atoms were held in that search, so it can miss a state that is lower only once they have moved. For the states that count it found none more than 0.03 eV lower.", "With r²SCAN+rVV10, VASP also relaxed the states that are stable or nearly so in a larger supercell, of 120 atoms whose images lie 15.7 Å apart, and corrected them likewise. That changed their energies by +0.03 eV at +2, +0.02 eV at +1, +0.04 eV at 0, −0.04 eV at −1 and −0.09 eV at −2. In that cell they and the perfect crystal were last relaxed with four k-points in place of one, which by itself changed their energies by up to 0.05 eV, except that a state with a trapped or a widely spread carrier kept one, and takes that change from a state without it. HSE06 wasn't run in that cell, and its energies at those charges are given the same changes. Any other charge takes the change of the nearest one that was repeated without a trapped carrier. Where its own hole is spread and not trapped, that state takes the change of the one without it.", "As the Fermi level rises through the gap, the defect's charge goes from +2 to 0, then −2. (+2/0) lies 0.53 eV above the valence-band top and 1.51 eV below the conduction-band bottom. It takes more than one electron at once, but there the charge +1 lies 0.07 eV higher, so near that a negative U isn't shown. (0/−2) lies 1.37 eV above the valence-band top and 0.67 eV below the conduction-band bottom. It takes more than one electron at once (negative U), and there the charge −1 lies 0.34 eV higher.", "Counting from the valence-band top, the study from r²SCAN+rVV10's energies, in HSE06's gap of 2.00 eV on r²SCAN's structure, has (+2/+1) at 0.45 eV; (+1/0) at 0.45 eV; (0/−2) at 1.20 eV.", "At a charge of −2, it has 5 Se at 2.85 to 3.32 Å and 1 As at 3.31 Å, where As had 3 Se at 2.40 to 2.43 Å and 1 As at 3.35 Å, and lies 0.5 Å off the site. At a charge of 0, it has 8 Se at 2.98 to 3.62 Å and 1 As at 3.18 Å, where As had 3 Se at 2.40 to 2.43 Å and 1 As at 3.35 Å, and lies 1.2 Å off the site, and one Se atom has moved 0.8 Å off its site, and two Se have formed a bond of 2.34 Å. At a charge of +2, it has 7 Se at 2.86 to 3.47 Å and 1 As at 3.47 Å, where As had 3 Se at 2.40 to 2.43 Å and 1 As at 3.35 Å (of which 1 Se is now 4.31 Å away), and lies 1.5 Å off the site, and 2 Se atoms have moved 0.9 to 1.1 Å off their sites, and two Se have formed a bond of 2.33 Å.", "The defect's own relaxation in HSE06 gained 0.05 eV at +2, 0.03 eV at +1, 0.02 eV at 0, 0.02 eV at −1 and 0.04 eV at −2.", "The following capture's numbers are only for information, and aren't settled, since one of its two states isn't counted as stable. At a charge of −2 the defect can capture a hole from the valence-band top, which frees 1.03 eV. The atoms then move, by 5.6 amu^½ Å in mass-weighted distance, and give 0.22 eV to phonons, so the emission peaks at 0.81 eV. Of that relaxation, 0.03 eV is the correction for the cell's size, mostly for the ions' polarisation beyond it. The motion and its forces are only those within the cell. By the forces that set off that motion, the phonons' mean energy is 17 meV, and so the Huang–Rhys factor is 13. That makes the band 0.14 eV wide at half its height in the cold, and 0.25 eV at 300 K. The two states' parabolas cross 0.76 eV up, which is the classical barrier to capture without light. Any error in HSE06's gap passes into these energies. That isn't among the levels above, since the state at a charge of −1 misses being stable by 0.34 eV where it comes nearest. In that state, with one unpaired electron and 75% of the atoms' spin on two Se, it has 6 Se at 2.85 to 3.34 Å and 1 As at 3.28 Å, where As had 3 Se at 2.40 to 2.43 Å and 1 As at 3.35 Å, and lies 0.8 Å off the site."], "on DD-RSH-CAM": ["Our DFT code then relaxed the perfect cell and six of the defect's structures in DD-RSH-CAM, on the same lattice but without dispersion forces. The perfect cell's atoms moved by up to 0.03 Å, which gained 0.12 eV, and the defect's structures were given the same moves beforehand. The valence-band top and the gap of 2.16 eV are DD-RSH-CAM's by our DFT code for the crystal's own cell, whose atoms were relaxed likewise, but on a k-mesh and with its symmetry kept. That widened the gap by 0.04 eV. DD-RSH-CAM's share of exact exchange falls from 100% at short range to 11% at long range, which is the inverse of the crystal's electronic permittivity, and is half way between at 0.4 Å.", "At each structure's end our DFT code searched for a lower electronic state, with the net spin free. The atoms were held in that search, so it can miss a state that is lower only once they have moved. For the states that count it found none more than 0.03 eV lower.", "With r²SCAN+rVV10, VASP also relaxed the states that are stable or nearly so in a larger supercell, of 120 atoms whose images lie 15.7 Å apart, and corrected them likewise. That changed their energies by +0.03 eV at +2, +0.02 eV at +1, +0.04 eV at 0, −0.04 eV at −1 and −0.09 eV at −2. In that cell they and the perfect crystal were last relaxed with four k-points in place of one, which by itself changed their energies by up to 0.05 eV, except that a state with a trapped or a widely spread carrier kept one, and takes that change from a state without it. DD-RSH-CAM wasn't run in that cell, and its energies at those charges are given the same changes. Any other charge takes the change of the nearest one that was repeated without a trapped carrier. Where its own hole is spread and not trapped, that state takes the change of the one without it.", "As the Fermi level rises through the gap, the defect's charge goes from +2 to 0, then −2. (+2/0) lies 0.59 eV above the valence-band top and 1.56 eV below the conduction-band bottom. It takes more than one electron at once, but there the charge +1 lies 0.07 eV higher, so near that a negative U isn't shown. (0/−2) lies 1.43 eV above the valence-band top and 0.73 eV below the conduction-band bottom. It takes more than one electron at once (negative U), and there the charge −1 lies 0.33 eV higher.", "Counting from the valence-band top, the study from r²SCAN+rVV10's energies, in HSE06's gap of 2.0 eV, has (+2/+1) at 0.45 eV; (+1/0) at 0.45 eV; (0/−2) at 1.20 eV. That puts (+2/+1) 1.55 eV, (+1/0) 1.55 eV and (0/−2) 0.80 eV below HSE06's conduction-band bottom.", "At a charge of −2, it has 5 Se at 2.84 to 3.32 Å and 1 As at 3.31 Å, where As had 3 Se at 2.40 to 2.43 Å and 1 As at 3.35 Å, and lies 0.5 Å off the site. At a charge of 0, it has 8 Se at 2.98 to 3.62 Å and 1 As at 3.18 Å, where As had 3 Se at 2.40 to 2.43 Å and 1 As at 3.35 Å, and lies 1.2 Å off the site, and one Se atom has moved 0.8 Å off its site, and two Se have formed a bond of 2.34 Å. At a charge of +2, it has 7 Se at 2.86 to 3.48 Å and 1 As at 3.48 Å, where As had 3 Se at 2.40 to 2.43 Å and 1 As at 3.35 Å (of which 1 Se is now 4.32 Å away), and lies 1.5 Å off the site, and 2 Se atoms have moved 1.0 to 1.1 Å off their sites, and two Se have formed a bond of 2.33 Å.", "The defect's own relaxation in DD-RSH-CAM gained 0.05 eV at +2, 0.02 eV at +1, 0.02 eV at 0, 0.03 eV at −1 and 0.04 eV at −2.", "The following capture's numbers are only for information, and aren't settled, since one of its two states isn't counted as stable. At a charge of −2 the defect can capture a hole from the valence-band top, which frees 1.09 eV. The atoms then move, by 5.7 amu^½ Å in mass-weighted distance, and give 0.21 eV to phonons, so the emission peaks at 0.89 eV. Of that relaxation, 0.03 eV is the correction for the cell's size, mostly for the ions' polarisation beyond it. The motion and its forces are only those within the cell. By the forces that set off that motion, the phonons' mean energy is 17 meV, and so the Huang–Rhys factor is 12. That makes the band 0.14 eV wide at half its height in the cold, and 0.25 eV at 300 K. The two states' parabolas cross 0.94 eV up, which is the classical barrier to capture without light. Any error in DD-RSH-CAM's gap passes into these energies. This capture is at the level (−1/−2), 1.09 eV above the valence-band top and 1.06 eV below the conduction-band bottom. That isn't among the levels above, since the state at a charge of −1 misses being stable by 0.33 eV where it comes nearest. In that state, with one unpaired electron and 75% of the atoms' spin on two Se, it has 6 Se at 2.86 to 3.36 Å and 1 As at 3.29 Å, where As had 3 Se at 2.40 to 2.43 Å and 1 As at 3.35 Å, and lies 0.8 Å off the site."]}, "run_times": ["HSE06 single point, with a search for lower states, in our DFT code, 2 runs (60 atoms): 514 to 703 s each on 8 vCPUs (Intel Xeon).", "HSE06 relaxation, with a search for lower states, in our DFT code, 7 runs (60 atoms): 332 to 804 s each on 8 vCPUs (AMD EPYC, Intel Xeon).", "HSE06 band edges of the host in our DFT code (20 atoms): 18 s on 16 vCPUs (AMD EPYC).", "HSE06 relaxation of the host's own cell in our DFT code (20 atoms): 133 s on 8 vCPUs (Intel Xeon).", "HSE06 band edges of the host in our DFT code (20 atoms): 52 s on 8 vCPUs (AMD EPYC).", "DD-RSH-CAM single point, with a search for lower states, in our DFT code, 2 runs (60 atoms): 507 to 956 s each on 8 vCPUs (AMD EPYC, Intel Xeon).", "DD-RSH-CAM relaxation, with a search for lower states, in our DFT code, 7 runs (60 atoms): 479 to 2,391 s each on 8 vCPUs (AMD EPYC, Intel Xeon).", "DD-RSH-CAM band edges of the host in our DFT code (20 atoms): 24 s on 16 vCPUs (AMD EPYC).", "DD-RSH-CAM relaxation of the host's own cell in our DFT code (20 atoms): 84 s on 8 vCPUs (AMD EPYC).", "DD-RSH-CAM band edges of the host in our DFT code (20 atoms): 127 s on 8 vCPUs (Intel Xeon).", "HSE06 single point of a reference in our DFT code, 2 runs (1 to 2 atoms): 14 to 28 s each on 8 vCPUs (AMD EPYC).", "r²SCAN+rVV10 single point, with a search for lower states, in our DFT code, 5 runs (60 atoms): 58 to 284 s each on 8 vCPUs (AMD EPYC, Intel Xeon).", "r²SCAN+rVV10 single point of a reference in our DFT code, 2 runs (1 to 2 atoms): 5 to 7 s each on 8 vCPUs (Intel Xeon).", "G₀W₀ of the host in our DFT code (20 atoms): 68 s on 16 vCPUs (Intel Xeon).", "G₀W₀ of a doped supercell in our DFT code, 2 runs (60 atoms): 103 s each on 16 vCPUs (Intel Xeon)."]}